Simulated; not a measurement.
{"formula": "NdGaO3", "space_group": "Pnma", "property": "vacancy", "of": {"defect": "O vacancy", "site": ["O", "4c", 0.4823, 0.25, 0.5802], "charge": 0}, "method": {"name": "r²SCAN supercell, relaxed in a fixed cell", "program": "our DFT code", "known_error": "In 25 pure metals the vacancy's energy was 0.3 eV from the measured one on average and up to 1.1 eV off, and O's in twelve oxides 0.8 eV and up to 1.9; no alloy or metallic compound was checked, and of magnetic compounds only two oxides, whose O vacancies were 0.3 and 0.9 eV too high."}, "notes": ["It is in a supercell of 80 atoms that repeats every 10.9 Å.", "The 4f electrons of Nd are held in the core, so a vacancy's electrons or holes can't change their number here. If they do in the real crystal, the vacancy takes less energy.", "In the compound the chemical potential of O is at most its element's, and wherever it is lower, the vacancy costs less by as much.", "Only the neutral defect was calculated, though in a crystal with a gap a charged one may cost less.", "An element's sites are numbered in the order in which the structure lists them.", "The remaining notes are on the crystal's structure and ground state.", "Nd is calculated as trivalent, with its 4f electrons held in the core, so their moment and levels are left out. Its PAW file is pslibrary's, regenerated with an added f projector that was set by agreement with VASP.", "The gap in r²SCAN is usually too narrow, but the 4f levels that are left out, above all Pr's and Tb's, can really lie inside a wide gap, and make the real one narrower still."], "caution": "The crystal's structure or ground state is in some doubt; see the notes after the results.", "structure": {"cell": {"a": 5.516, "b": 7.721, "c": 5.433}, "sites": [["Nd", "4c", 0.0445, 0.25, 0.4893], ["Ga", "4a", 0, 0, 0], ["O", "4c", 0.4823, 0.25, 0.5802], ["O", "8d", 0.2117, 0.543, 0.7126]], "relaxed_in": "r²SCAN", "starting_structure": "a measured one from the Crystallography Open Database"}, "values": {"formation_energy_with_its_atom_put_in_its_element_eV": 5.76, "the_same_with_no_atom_moved_eV": 5.88, "element_as": "O₂ molecules", "change_of_net_moment_without_4f_moments_muB": 0.0}, "ground_state": {"method": "r²SCAN", "program": "our DFT code", "energy_above_hull_meV_per_atom": 0, "magnetic_order_without_4f_moments": "none"}, "notes_on_the_results": {"notes": ["Of the sites that DFT relaxed, the cheapest is O1.", "Relaxing moves the nearest atoms: 2 Ga by 0.14 Å inwards; 1 Nd by 0.02 Å outwards.", "The crystal's gap in r²SCAN is 4.57 eV, and the vacancy leaves 2.0 electrons in it, about 2.2 eV above the valence band.", "A learned potential (PET-OMat) gave DFT its first guesses, and found no other low minimum by pushing the atoms around this vacancy. Also relaxed: O2, 0.03 eV higher (its largest move is Ga's 0.23 Å and its highest filled level lies about 2.1 eV above the valence band).", "The remaining notes are on the crystal's structure and ground state.", "Learned potentials relaxed some other structures of this formula and put them higher, and DFT didn't calculate them, so one may still be lower."]}, "run_times": {"this_property": ["The learned potential PET-OMat, relaxations of a supercell with a vacancy (79 atoms, 2 defect positions): 51 s on 16 vCPUs (AMD EPYC).", "Our DFT code, r²SCAN relaxation in a fixed cell, 3 runs (8 k-points): from 22 s (80 atoms, 4 steps) to 35 s (79 atoms, 8 steps) on 16 vCPUs (AMD EPYC), summing to 90 s.", "Our DFT code, r²SCAN single point, 8 runs (79 atoms): from 17 s (8 k-points) to 34 s (8 k-points, spin-polarised) on 16 vCPUs (AMD EPYC), summing to 3.3 min.", "Our DFT code, r²SCAN single point, 2 runs (20 atoms): 7 s (32 k-points) and 8 s (64 k-points) on 4 vCPUs (AMD EPYC).", "Together these used 92 vCPU-minutes.", "Its runs, timed or not, include those on the perfect crystal, but not any shared ones behind its element's energy."]}}